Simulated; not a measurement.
{"formula": "SrV2O6", "space_group": "C2/m", "property": "point defect", "of": {"defect": "Sr vacancy"}, "method": {"name": "r²SCAN supercell at one k-point, searched from several starting structures in PBEsol, corrected for its size, and set against HSE06's band edges", "program": "VASP 6.6.1, with our DFT code for the band edges and the permittivity, and pydefect 0.10.1 for the correction"}, "notes": ["Charges from +4 to −2 were calculated, in a supercell of 72 atoms whose images lie 9.8 Å apart. There, at one mean-value k-point, away from Γ, VASP relaxed 25 defect structures with PBEsol, and then, with r²SCAN, the best at each charge that the defect held. A relaxation stops, often at its first step in the second functional, once it is predicted to gain under 4 meV more in the first or 8 meV in the second, and that gain is counted. One that runs out of steps may have up to 50 meV left. The size correction (after Kumagai and Oba) uses a static permittivity of 9 to 32 by axis.", "The remaining notes are on the crystal's structure and ground state.", "In our tests on thirteen oxides of pentavalent V, the gap in r²SCAN was from 13% narrower than the measured one to 30% wider, and more often wider."], "caution": "Some of these results are doubtful; see the notes after them.", "values": {"host_band_gap_eV": 4.0, "stable_charges": [4, 3, 2, -2], "transition_levels": [{"charges": "+4/+3", "above_valence_band_eV": 0.5, "below_conduction_band_eV": 3.5}, {"charges": "+3/+2", "above_valence_band_eV": 1.38, "below_conduction_band_eV": 2.62}, {"charges": "+2/-2", "above_valence_band_eV": 1.51, "below_conduction_band_eV": 2.49}], "formation_energy_with_fermi_level_at_valence_band_top_eV": {"+4": -2.52, "+3": -2.02, "+2": -0.64, "+1": 1.16, "0": 2.62, "-2": 5.42}, "formation_energy_with_fermi_level_in_mid_gap_eV": 1.42, "growth_for_these_energies": {"favours_the_defect": "most", "chemical_potentials_from_elements_at_0_K_eV": {"Sr": -6.91}, "in_equilibrium_with": ["the phases into which the crystal would decompose, in its place", "O₂ gas at 1000 K and 1 bar", "solid V₂O₅ from our own calculations", "solid Sr₂V₂O₇"]}, "opposite_growth": {"chemical_potentials_from_elements_at_0_K_eV": {"Sr": -6.74}, "in_equilibrium_with": ["the phases into which the crystal would decompose, in its place", "solid V₂O₅ from our own calculations", "solid SrV₆O₁₅ from the Materials Project"], "adds_to_formation_energy_eV": 0.17}, "unpaired_electrons": {"+4": 0, "+3": 1, "+2": 0, "-2": 0}, "capture_of_a_carrier": {"charge_before": 2, "captures": "electron", "zero_phonon_line_eV": 2.21, "relaxation_energy_eV": 0.95, "mean_phonon_energy_meV": null, "huang_rhys_factor": null, "classical_barrier_to_nonradiative_capture_eV": null, "emission_peak_if_radiative_eV": 1.26, "emission_width_at_300_K_eV": 0.58}}, "structure": {"cell": {"a": 9.298, "b": 3.635, "c": 7.397, "beta": 109.35}, "sites": [["Sr", "2a", 0, 0, 0], ["V", "4i", 0.1858, 0, 0.6307], ["O", "4i", 0.0244, 0, 0.6794], ["O", "4i", 0.3019, 0, 0.4355], ["O", "4i", 0.3184, 0, 0.8488]], "relaxed_in": "r²SCAN", "starting_structure": "a calculated one from the Alexandria database"}, "ground_state": {"method": "r²SCAN", "program": "our DFT code", "energy_above_hull_meV_per_atom": 33, "magnetic_order": "none"}, "notes_on_the_results": {"notes": ["The perfect crystal gains by a distortion that a defect or a carrier set off in another calculation, so it is probably unstable at 0 K, and these numbers are for the undistorted form.", "Aligned by the mean electrostatic potential, HSE06's valence-band top lies 0.67 eV below r²SCAN's, and its conduction-band bottom 0.52 eV above r²SCAN's, whose gap is 2.80 eV with the supercell's settings. Unless it is said below, a deep level stays put while those edges move, so its depth changes by that edge's shift.", "The level (+2/−2) takes more than one electron at once (negative U), and there the charge +1 lies 0.28 eV higher, 0 lies 0.23 eV higher and −1 lies 0.30 eV higher with its hole self-trapped (and its self-interaction taken out).", "At a charge of −2, its 6 nearest O (at first 2.47 Å away) move by up to 0.2 Å outwards. At a charge of +2, one O atom nearby moves 2.6 Å, into the empty site, and then has 2 O at 1.40 to 1.45 Å. At a charge of +3, with one unpaired electron and 77% of the atoms' spin on two O, one O atom nearby moves 2.9 Å, into the empty site, and then has 2 O at 1.33 to 1.40 Å. At a charge of +4, one O atom nearby moves 2.8 Å, into the empty site, and then has 2 O at 1.26 to 1.32 Å, while 2 other O atoms move 1.5 to 1.6 Å.", "At a charge of 0 it or the atoms near it can rearrange, but the best such structure that was found misses being stable by 0.23 eV where it comes nearest: one O atom nearby moves 1.1 Å, and then has 1 O at 1.44 Å.", "These energies put the crystal 29 meV per atom above its competing phases of other formulas, which is within the functional's error, so it is taken as level with them, which narrows the chemical potentials' range or fixes them.", "At a charge of +2 the defect can capture an electron from the conduction-band bottom, which frees 2.21 eV. The atoms then rearrange, by 21.3 amu^½ Å in mass-weighted distance, and give 0.95 eV to phonons, so the emission peaks at 1.26 eV. Of that relaxation, 0.37 eV is the correction for the cell's size, mostly for the ions' polarisation beyond it. The motion and its forces are only those within the cell. An atom moves by 1.5 Å or more, so that distance is too long if a like site lies nearer. By the forces that set off that motion, the phonons' mean energy is 43 meV, and so the Huang–Rhys factor is 22. That makes the band 0.48 eV wide at half its height in the cold, and 0.58 eV at 300 K. The two states' parabolas cross 0.41 eV up, which is the classical barrier to capture without light. Any error in HSE06's gap passes into these energies. This capture is at the level (+2/+1), 1.79 eV above the valence-band top and 2.21 eV below the conduction-band bottom. That isn't among the levels above, since the state at a charge of +1 misses being stable by 0.28 eV where it comes nearest. In that state, with one unpaired electron and 90% of the atoms' spin on two O, one O atom nearby moves 1.3 Å, and then has 1 O at 1.33 Å. One pair of parabolas doesn't describe so long a move, so the phonons' energy, the Huang–Rhys factor and the barrier can't be trusted. The electron is taken from its band's edge, though by this method it first traps itself in this crystal, by 0.62 eV, which would lower the zero-phonon line by as much. In our tests in GaN, this method's emission peaks were 0.15 to 0.9 eV too low.", "At a charge of 0 at least one starting structure didn't settle, or rearranged the whole cell, and is left out. At a charge of 0 or above, the vacancy's holes can bond the anions around it in many ways. So further starting structures brought those anions together, or moved one towards the empty site. The most promising new structures, if any, were also relaxed in r²SCAN, and count where it finds them clearly lower. A still lower one isn't ruled out.", "With the Fermi level at the valence-band top, the formation energy is 4.20 eV at a charge of −1. By these runs that charge is never stable.", "O₂ is taken as no richer than at 1000 K and 1 bar, and all else is at 0 K. With the Fermi level less than 0.67 eV above the valence-band top, or less than 1.29 eV below the conduction-band bottom, its energy is below zero, so it would form until it had pushed the Fermi level back.", "The level (+4/+3) lies inside r²SCAN's own valence band, and would leave the gap if it moved with that edge to HSE06's. By this method, the last hole at a charge of +4 is bound hardly more deeply, if at all, than one that traps itself in the perfect crystal, which gains 0.70 eV with its self-interaction avoided. So it may belong or pass to the host, and that charge may not be stable. Only the nearest neighbours are listed, so longer bonds may be left out. In such a compound of V, HSE06's gap may be too wide as well as too narrow, and the levels' depths err with it. The edges' error also passes into the formation energies of charged states, and of those with a shallow or localised carrier.", "The remaining notes are on the crystal's structure and ground state.", "The crystal lies 33 meV per atom above another structure of this formula, a measured one (COD 1540209) in space group Pnma."], "on_the_method": {"known_error": "This sort of defect wasn't checked systematically, but donors' levels deeper than 0.1 eV were 0.4 eV from measured ones on average, and anion vacancies' 0.6 eV; formation energies were 0.5 eV off for Schottky and Frenkel pairs, nearly all in halides, and a like calculation of neutral oxygen vacancies was 0.8 eV off."}}, "run_times": {"this_property": ["Our DFT code, r²SCAN single point (9 atoms, 100 k-points): 10 s on 4 vCPUs (Intel Xeon).", "Our DFT code, HSE06 single point with band energies (9 atoms, 100 k-points, bands at 2 k-points): 44 s on 16 vCPUs (AMD EPYC).", "Our DFT code, r²SCAN single point with band energies (9 atoms, 192 k-points, bands at 4 k-points): 12 s on 4 vCPUs (Intel Xeon).", "Our DFT code, r²SCAN DFPT Γ-point phonons, permittivity and Born charges with their ground state (9 atoms, 120 k-points, further k-points of its own for the field's response): 17 s on 16 vCPUs (AMD EPYC).", "pydefect, finite-size charge corrections, 36 runs: 2 to 3 s each on 4 vCPUs, summing to 77 s.", "Its runs, timed or not, include those on the perfect crystal, and any on an element, but not those behind its hull of competing phases."]}}